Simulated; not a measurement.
{"material": "amorphous Ti₀.₇Al₀.₃O₁.₃₅N₀.₃₄ on Si", "family": "amorphous insulators on silicon, germanium and other cubic channels", "design": {"channel": "Si", "host": "Ti", "guest": "Al", "share": 0.3, "nitrogen": 0.2}, "what": "one periodic stack of amorphous Ti₀.₇Al₀.₃O₁.₃₅N₀.₃₄ and Si(001), with two interfaces", "formula": "Al14Ti32N18O74Si88", "method": "A stack is periodic, with two abrupt interfaces on Si(001), and has no native oxide, interlayer, hydrogen or fixed charge. The insulator has just enough extra anions to take the electrons of the faces' cut bonds. The insulator was melted and quenched between the faces by the learned potential PET-MAD, with every mass set to 25 u, under restraints that keep the channel whole, its back bonds free of anions, the anions apart and the film unpolarised. Then r²SCAN relaxed it for up to about eight steps at one k-point, with the channel's inner planes held, and lined up the two sides by the potentials at their atoms. The insulator's edges are medians over 6 cells of the glass alone, which PET-MAD quenched and r²SCAN relaxed. They are from PBE0 with 1/ε∞ of exact exchange, in one snapshot of PET-MAD's zero-point and 300 K vibrations. The channel's edges are HSE06's at r²SCAN's lattice, with the valence edge raised as spin–orbit coupling raises r²SCAN's. The code is our DFT code, but for the channel's lattice and spin–orbit shift and the glass's ε∞, which are VASP's.", "check_against_measurements": {"summary": "This method failed its check, against internal photoemission from one group on 12 channels and photoemission from seven groups on silicon. Between channels, a change in the insulator's conduction edge over the channel's valence edge was 0.68 eV off (root mean square), where 0.5 was allowed and predicting no change gives 0.70. A change of insulator was 0.69 eV off for electrons, against 0.64, and 0.87 for holes, against 0.92. Without silica, both were about twice as far off as predicting no change. Against internal photoemission, the conduction edges of insulators other than silica lay 0.5 eV too low on silicon, on average, and 0.5 eV too high on germanium. Barriers for holes were 0.7 eV too high on average, and Al₂O₃'s and HfO₂'s on silicon 0.9 to 2.3 eV too high. Nine of the alloy channels weren't compared, SiGe among them. The channel's gap, which the barrier for electrons subtracts, is unchecked, as are the density, the permittivity and the bonds.", "properties": {}}, "caveats": ["The potential feels no long-range field, and it sets where the ions near the interface end up, and so the interface's dipole. Melting eight pairs again in r²SCAN moved their mean barriers by up to 0.7 eV, and the standard errors leave that out.", "A stack has a gap if r²SCAN gives it over 0.3 eV at its one k-point. The others are averaged in, and the mean is unsound if they are the majority.", "By our own rule, a cell is partly crystallised if its cations' strongest Bragg peak is over half a perfect crystal's. Glassy ones have 0.15 to 0.4 of it, and some lie between.", "The hybrid's gaps of these glasses can miss those of real films by about 2 eV either way. Silica's is 9.9 eV against a measured 8.9 (Afanas'ev and Stesmans, 2000)."], "against_photoemission": "This very pair wasn't compared. In the check's TiO₂ on Si, the barrier for holes is 1.13 eV above one group's measured value. Nitrogen moves the valence edge, and this design may miss by another amount.", "this_stack": {"electron_barrier_ev": null, "hole_barrier_ev": null, "r2scan_gap_at_one_k_point_ev": 0.108}, "mean_of_all_stacks": {"electron_barrier_ev": null, "hole_barrier_ev": null, "percent_with_a_gap": 0.0}, "partly_crystallised": false, "strongest_bragg_peak_of_the_cations": 0.286, "mean_atom_of_the_channel_faces": {"bonds_to_insulator_anions": 2.062, "bonds_to_insulator_cations": 0.062, "bonds_along_the_face": 0.0, "share_with_under_four_bonds": 0.0}, "largest_force_left_ev_angstrom": 0.112, "quench_ps": 14.1, "structure_from_learned_potential": {"lattice_angstrom": [[10.88, 0.0, 0.0], [0.0, 10.88, 0.0], [0.0, 0.0, 30.535]], "sites_fractional": [["Si", 0.024, 0.0006, 0.4387], ["Si", 0.2198, 0.2186, 0.4539], ["Si", 0.965, 0.4763, 0.4434], ["Si", 0.2606, 0.7673, 0.442], ["Si", 0.4625, 0.9738, 0.4447], ["Si", 0.7687, 0.2511, 0.4515], ["Si", 0.5282, 0.5259, 0.4472], ["Si", 0.7363, 0.7366, 0.4467], ["Si", 0.1254, 0.3712, 0.4063], ["Si", 0.3648, 0.1261, 0.4032], ["Si", 0.1355, 0.8752, 0.3928], ["Si", 0.3768, 0.6218, 0.4026], ["Si", 0.627, 0.3678, 0.4057], ["Si", 0.8719, 0.1172, 0.402], ["Si", 0.6206, 0.8753, 0.4032], ["Si", 0.8703, 0.6261, 0.3993], ["Si", 0.9993, 0.2484, 0.3585], ["Si", 0.2552, 0.0062, 0.353], ["Si", 0.9992, 0.7481, 0.3552], ["Si", 0.2481, 0.4968, 0.359], ["Si", 0.4981, 0.2496, 0.3594], ["Si", 0.7453, 0.9981, 0.3573], ["Si", 0.4992, 0.7486, 0.357], ["Si", 0.7458, 0.4947, 0.357], ["Si", 0.125, 0.125, 0.3118], ["Si", 0.375, 0.375, 0.3118], ["Si", 0.125, 0.625, 0.3118], ["Si", 0.375, 0.875, 0.3118], ["Si", 0.625, 0.125, 0.3118], ["Si", 0.875, 0.375, 0.3118], ["Si", 0.625, 0.625, 0.3118], ["Si", 0.875, 0.875, 0.3118], ["Si", 0.0, 0.0, 0.2672], ["Si", 0.25, 0.25, 0.2672], ["Si", 0.0, 0.5, 0.2672], ["Si", 0.25, 0.75, 0.2672], ["Si", 0.5, 0.0, 0.2672], ["Si", 0.75, 0.25, 0.2672], ["Si", 0.5, 0.5, 0.2672], ["Si", 0.75, 0.75, 0.2672], ["Si", 0.125, 0.375, 0.2227], ["Si", 0.375, 0.125, 0.2227], ["Si", 0.125, 0.875, 0.2227], ["Si", 0.375, 0.625, 0.2227], ["Si", 0.625, 0.375, 0.2227], ["Si", 0.875, 0.125, 0.2227], ["Si", 0.625, 0.875, 0.2227], ["Si", 0.875, 0.625, 0.2227], ["Si", 0.0, 0.25, 0.1781], ["Si", 0.25, 0.0, 0.1781], ["Si", 0.0, 0.75, 0.1781], ["Si", 0.25, 0.5, 0.1781], ["Si", 0.5, 0.25, 0.1781], ["Si", 0.75, 0.0, 0.1781], ["Si", 0.5, 0.75, 0.1781], ["Si", 0.75, 0.5, 0.1781], ["Si", 0.125, 0.125, 0.1336], ["Si", 0.375, 0.375, 0.1336], ["Si", 0.125, 0.625, 0.1336], ["Si", 0.375, 0.875, 0.1336], ["Si", 0.625, 0.125, 0.1336], ["Si", 0.875, 0.375, 0.1336], ["Si", 0.625, 0.625, 0.1336], ["Si", 0.875, 0.875, 0.1336], ["Si", 0.9993, 0.0033, 0.0897], ["Si", 0.2437, 0.256, 0.0882], ["Si", 0.9992, 0.4994, 0.0864], ["Si", 0.2486, 0.7514, 0.0873], ["Si", 0.4889, 0.0087, 0.0884], ["Si", 0.7449, 0.2565, 0.088], ["Si", 0.4943, 0.5036, 0.0895], ["Si", 0.7488, 0.7497, 0.0903], ["Si", 0.1212, 0.3747, 0.0381], ["Si", 0.3578, 0.1294, 0.0423], ["Si", 0.1229, 0.8807, 0.0443], ["Si", 0.371, 0.6234, 0.0418], ["Si", 0.6144, 0.3808, 0.0441], ["Si", 0.872, 0.1285, 0.0455], ["Si", 0.6155, 0.875, 0.0494], ["Si", 0.8698, 0.6248, 0.0439], ["Si", 0.0153, 0.2165, 0.9966], ["Si", 0.233, 0.0001, 0.9911], ["Si", 0.9645, 0.7842, 0.0035], ["Si", 0.2654, 0.4857, 0.9931], ["Si", 0.4675, 0.2757, 0.9992], ["Si", 0.7536, 0.9845, 0.0072], ["Si", 0.5285, 0.7269, 0.0034], ["Si", 0.7275, 0.517, 0.9996], ["Ti", 0.9221, 0.6076, 0.8461], ["N", 0.1695, 0.3928, 0.8603], ["O", 0.9002, 0.4384, 0.8803], ["O", 0.0449, 0.3988, 0.6584], ["O", 0.7346, 0.4398, 0.5344], ["Ti", 0.8337, 0.1643, 0.5516], ["O", 0.3718, 0.7035, 0.7627], ["O", 0.9426, 0.7002, 0.7416], ["Al", 0.8338, 0.3395, 0.9199], ["O", 0.5275, 0.2283, 0.9535], ["Al", 0.9948, 0.5491, 0.7522], ["O", 0.0686, 0.1425, 0.641], ["Ti", 0.6172, 0.695, 0.9178], ["O", 0.6916, 0.8486, 0.8131], ["O", 0.4209, 0.5391, 0.702], ["O", 0.7822, 0.5706, 0.808], ["O", 0.5128, 0.5993, 0.8154], ["O", 0.3425, 0.1782, 0.8184], ["O", 0.133, 0.0354, 0.8043], ["N", 0.7309, 0.1827, 0.5004], ["Ti", 0.5824, 0.1193, 0.5336], ["Ti", 0.279, 0.0315, 0.8484], ["Al", 0.5297, 0.4777, 0.8548], ["Ti", 0.6094, 0.1157, 0.9196], ["O", 0.6926, 0.991, 0.5592], ["O", 0.3611, 0.4115, 0.7816], ["O", 0.8575, 0.8857, 0.9923], ["N", 0.806, 0.7841, 0.493], ["O", 0.5613, 0.5574, 0.5851], ["O", 0.0734, 0.9422, 0.7145], ["O", 0.768, 0.7507, 0.8955], ["N", 0.8257, 0.2787, 0.7894], ["N", 0.1995, 0.752, 0.6911], ["N", 0.6986, 0.0098, 0.8754], ["N", 0.9863, 0.7654, 0.5543], ["Ti", 0.9153, 0.7012, 0.6072], ["N", 0.2142, 0.1329, 0.8898], ["O", 0.5845, 0.1225, 0.8086], ["Ti", 0.4405, 0.0495, 0.7585], ["O", 0.728, 0.2361, 0.8921], ["Ti", 0.2796, 0.6308, 0.7187], ["O", 0.7941, 0.8881, 0.7277], ["O", 0.88, 0.4469, 0.7336], ["N", 0.0223, 0.5081, 0.81], ["O", 0.818, 0.3365, 0.6658], ["O", 0.9322, 0.5164, 0.5891], ["Al", 0.182, 0.547, 0.8915], ["O", 0.379, 0.9874, 0.975], ["N", 0.4581, 0.0292, 0.891], ["O", 0.4671, 0.2197, 0.7439], ["O", 0.4968, 0.2746, 0.5474], ["Ti", 0.089, 0.8265, 0.9081], ["O", 0.9768, 0.8528, 0.6376], ["O", 0.8553, 0.0365, 0.8133], ["O", 0.194, 0.0764, 0.5662], ["O", 0.1712, 0.7106, 0.4791], ["O", 0.5957, 0.5442, 0.8993], ["Ti", 0.7397, 0.4298, 0.7803], ["O", 0.4251, 0.3555, 0.8646], ["O", 0.1589, 0.5369, 0.7443], ["O", 0.2621, 0.8606, 0.8695], ["N", 0.9957, 0.9647, 0.8883], ["Ti", 0.0835, 0.1502, 0.5263], ["O", 0.7882, 0.4283, 0.9631], ["N", 0.9526, 0.0341, 0.5544], ["O", 0.3637, 0.8674, 0.4601], ["O", 0.0625, 0.6599, 0.8829], ["O", 0.2849, 0.0295, 0.7286], ["Ti", 0.7861, 0.7701, 0.7679], ["Al", 0.225, 0.9179, 0.69], ["Al", 0.8956, 0.4822, 0.6493], ["O", 0.769, 0.7667, 0.5848], ["Al", 0.6463, 0.6762, 0.6121], ["O", 0.5474, 0.3006, 0.663], ["N", 0.2807, 0.6086, 0.8455], ["O", 0.6325, 0.6309, 0.4563], ["Ti", 0.2182, 0.4908, 0.8075], ["Ti", 0.0218, 0.7748, 0.691], ["N", 0.0988, 0.1183, 0.4642], ["Ti", 0.0045, 0.7346, 0.4969], ["Ti", 0.4418, 0.3569, 0.7038], ["N", 0.4978, 0.7901, 0.8732], ["O", 0.2225, 0.9509, 0.6352], ["O", 0.2555, 0.2989, 0.5995], ["O", 0.204, 0.8995, 0.9463], ["Ti", 0.9013, 0.4393, 0.5373], ["O", 0.9802, 0.5443, 0.4928], ["O", 0.0024, 0.8955, 0.4753], ["O", 0.0377, 0.1984, 0.7368], ["Ti", 0.7404, 0.16, 0.8312], ["Al", 0.0001, 0.0552, 0.8359], ["O", 0.4881, 0.483, 0.496], ["O", 0.506, 0.0464, 0.4886], ["Ti", 0.3298, 0.1999, 0.5601], ["Al", 0.5842, 0.9585, 0.6061], ["Ti", 0.8104, 0.8825, 0.8593], ["O", 0.9885, 0.2026, 0.8608], ["O", 0.5509, 0.9779, 0.728], ["Al", 0.286, 0.2734, 0.8677], ["O", 0.2903, 0.3136, 0.6884], ["Al", 0.6993, 0.9999, 0.7045], ["Al", 0.0556, 0.1249, 0.9138], ["O", 0.7696, 0.5985, 0.64], ["O", 0.3668, 0.3787, 0.9826], ["Ti", 0.571, 0.4383, 0.5457], ["O", 0.9591, 0.2414, 0.945], ["O", 0.9855, 0.6283, 0.6621], ["N", 0.6421, 0.638, 0.9797], ["N", 0.9637, 0.2789, 0.5416], ["Ti", 0.1579, 0.2893, 0.6491], ["O", 0.7666, 0.1498, 0.7104], ["O", 0.5967, 0.4386, 0.7445], ["O", 0.7205, 0.2208, 0.5937], ["O", 0.1122, 0.1058, 0.9741], ["O", 0.482, 0.7798, 0.9547], ["Ti", 0.5561, 0.9428, 0.8467], ["Ti", 0.5236, 0.5961, 0.7538], ["Ti", 0.3836, 0.7389, 0.829], ["O", 0.2212, 0.5397, 0.9462], ["Al", 0.1231, 0.0642, 0.7473], ["Ti", 0.4702, 0.289, 0.8014], ["O", 0.4108, 0.934, 0.8053], ["Ti", 0.3823, 0.8949, 0.9216], ["O", 0.651, 0.6898, 0.7422], ["N", 0.2517, 0.2439, 0.5085], ["O", 0.6587, 0.0402, 0.6502], ["O", 0.5617, 0.8087, 0.6232], ["Ti", 0.6957, 0.2244, 0.6522], ["Ti", 0.8866, 0.265, 0.7285], ["Al", 0.0044, 0.3607, 0.845], ["O", 0.8686, 0.3677, 0.4601], ["O", 0.9086, 0.7687, 0.8223], ["O", 0.6181, 0.3686, 0.8236], ["O", 0.0157, 0.7551, 0.9551], ["O", 0.4746, 0.0618, 0.5794], ["Ti", 0.0847, 0.004, 0.6095], ["O", 0.6857, 0.0395, 0.964], ["Ti", 0.835, 0.8765, 0.5423]]}, "structure_after_r2scan": {"lattice_angstrom": [[10.88, 0.0, 0.0], [0.0, 10.88, 0.0], [0.0, 0.0, 30.535]], "sites_fractional": [["Si", 0.0259, 0.0011, 0.4407], ["Si", 0.2277, 0.2172, 0.4528], ["Si", 0.9718, 0.4771, 0.4414], ["Si", 0.2689, 0.7711, 0.4411], ["Si", 0.4702, 0.9743, 0.4425], ["Si", 0.7774, 0.2536, 0.4505], ["Si", 0.532, 0.525, 0.4462], ["Si", 0.7398, 0.7334, 0.4458], ["Si", 0.1318, 0.3707, 0.4061], ["Si", 0.3693, 0.125, 0.402], ["Si", 0.1362, 0.876, 0.3941], ["Si", 0.3797, 0.6215, 0.4026], ["Si", 0.6303, 0.3672, 0.4057], ["Si", 0.8767, 0.1162, 0.4023], ["Si", 0.6265, 0.8742, 0.4024], ["Si", 0.8734, 0.6251, 0.3983], ["Si", 0.0019, 0.2487, 0.3584], ["Si", 0.2548, 0.006, 0.3531], ["Si", 0.0013, 0.7497, 0.3551], ["Si", 0.2503, 0.4983, 0.3584], ["Si", 0.5004, 0.2506, 0.3586], ["Si", 0.7482, 0.9996, 0.3568], ["Si", 0.501, 0.7493, 0.3568], ["Si", 0.7466, 0.4945, 0.3564], ["Si", 0.125, 0.125, 0.3118], ["Si", 0.375, 0.375, 0.3118], ["Si", 0.125, 0.625, 0.3118], ["Si", 0.375, 0.875, 0.3118], ["Si", 0.625, 0.125, 0.3118], ["Si", 0.875, 0.375, 0.3118], ["Si", 0.625, 0.625, 0.3118], ["Si", 0.875, 0.875, 0.3118], ["Si", 0.0, 0.0, 0.2672], ["Si", 0.25, 0.25, 0.2672], ["Si", 0.0, 0.5, 0.2672], ["Si", 0.25, 0.75, 0.2672], ["Si", 0.5, 0.0, 0.2672], ["Si", 0.75, 0.25, 0.2672], ["Si", 0.5, 0.5, 0.2672], ["Si", 0.75, 0.75, 0.2672], ["Si", 0.125, 0.375, 0.2227], ["Si", 0.375, 0.125, 0.2227], ["Si", 0.125, 0.875, 0.2227], ["Si", 0.375, 0.625, 0.2227], ["Si", 0.625, 0.375, 0.2227], ["Si", 0.875, 0.125, 0.2227], ["Si", 0.625, 0.875, 0.2227], ["Si", 0.875, 0.625, 0.2227], ["Si", 0.0, 0.25, 0.1781], ["Si", 0.25, 0.0, 0.1781], ["Si", 0.0, 0.75, 0.1781], ["Si", 0.25, 0.5, 0.1781], ["Si", 0.5, 0.25, 0.1781], ["Si", 0.75, 0.0, 0.1781], ["Si", 0.5, 0.75, 0.1781], ["Si", 0.75, 0.5, 0.1781], ["Si", 0.125, 0.125, 0.1336], ["Si", 0.375, 0.375, 0.1336], ["Si", 0.125, 0.625, 0.1336], ["Si", 0.375, 0.875, 0.1336], ["Si", 0.625, 0.125, 0.1336], ["Si", 0.875, 0.375, 0.1336], ["Si", 0.625, 0.625, 0.1336], ["Si", 0.875, 0.875, 0.1336], ["Si", 0.0017, 0.0011, 0.0898], ["Si", 0.2464, 0.2548, 0.0884], ["Si", 0.0008, 0.4983, 0.0867], ["Si", 0.2505, 0.7494, 0.0879], ["Si", 0.4908, 0.0074, 0.0887], ["Si", 0.7473, 0.2547, 0.0883], ["Si", 0.497, 0.501, 0.0898], ["Si", 0.7502, 0.7484, 0.0901], ["Si", 0.1245, 0.3743, 0.0383], ["Si", 0.3619, 0.1291, 0.0425], ["Si", 0.1262, 0.8774, 0.0447], ["Si", 0.375, 0.6227, 0.0426], ["Si", 0.618, 0.3787, 0.0442], ["Si", 0.8749, 0.127, 0.0455], ["Si", 0.617, 0.8743, 0.049], ["Si", 0.8727, 0.6232, 0.0438], ["Si", 0.022, 0.2134, 0.9977], ["Si", 0.2402, 0.9985, 0.9942], ["Si", 0.9694, 0.7818, 0.0043], ["Si", 0.2732, 0.4832, 0.9948], ["Si", 0.4731, 0.2738, 0.0001], ["Si", 0.7593, 0.9807, 0.0078], ["Si", 0.5327, 0.7238, 0.0034], ["Si", 0.7321, 0.5138, 0.0002], ["Ti", 0.9349, 0.6017, 0.848], ["N", 0.1903, 0.3924, 0.8641], ["O", 0.9174, 0.4369, 0.884], ["O", 0.0614, 0.3964, 0.6555], ["O", 0.7474, 0.4379, 0.5333], ["Ti", 0.8501, 0.1655, 0.5515], ["O", 0.3879, 0.6981, 0.7625], ["O", 0.956, 0.6941, 0.7434], ["Al", 0.8433, 0.3365, 0.9215], ["O", 0.5343, 0.2243, 0.9543], ["Al", 0.0101, 0.5446, 0.7552], ["O", 0.0867, 0.1407, 0.6407], ["Ti", 0.6273, 0.6924, 0.9182], ["O", 0.7055, 0.8472, 0.8126], ["O", 0.4343, 0.5335, 0.7027], ["O", 0.7974, 0.5575, 0.8113], ["O", 0.5266, 0.5914, 0.8157], ["O", 0.3542, 0.1762, 0.8214], ["O", 0.1453, 0.0305, 0.8053], ["N", 0.7459, 0.1823, 0.4997], ["Ti", 0.5982, 0.119, 0.5301], ["Ti", 0.2884, 0.0274, 0.8499], ["Al", 0.5509, 0.4707, 0.8554], ["Ti", 0.6181, 0.1144, 0.9204], ["O", 0.7082, 0.9928, 0.5569], ["O", 0.3746, 0.4069, 0.7828], ["O", 0.8628, 0.8828, 0.9921], ["N", 0.81, 0.7789, 0.4924], ["O", 0.5743, 0.5575, 0.5834], ["O", 0.0875, 0.9352, 0.7154], ["O", 0.7771, 0.7565, 0.8978], ["N", 0.824, 0.2626, 0.7849], ["N", 0.2108, 0.7448, 0.6917], ["N", 0.7083, 0.009, 0.8751], ["N", 0.0, 0.762, 0.553], ["Ti", 0.9287, 0.7018, 0.6061], ["N", 0.2253, 0.1295, 0.8913], ["O", 0.5914, 0.1157, 0.8089], ["Ti", 0.4572, 0.0435, 0.7585], ["O", 0.7399, 0.2342, 0.8926], ["Ti", 0.2924, 0.6249, 0.7194], ["O", 0.8085, 0.8823, 0.7259], ["O", 0.8976, 0.4397, 0.7373], ["N", 0.0388, 0.5014, 0.8128], ["O", 0.8332, 0.3381, 0.6674], ["O", 0.9492, 0.515, 0.5871], ["Al", 0.1979, 0.5493, 0.8935], ["O", 0.3864, 0.9824, 0.9757], ["N", 0.468, 0.0256, 0.8913], ["O", 0.4769, 0.2155, 0.7448], ["O", 0.5141, 0.274, 0.5461], ["Ti", 0.0984, 0.8252, 0.9095], ["O", 0.9924, 0.8474, 0.6378], ["O", 0.867, 0.0336, 0.8148], ["O", 0.211, 0.0722, 0.5657], ["O", 0.1802, 0.7193, 0.4796], ["O", 0.6206, 0.5417, 0.898], ["Ti", 0.7546, 0.4228, 0.7791], ["O", 0.4437, 0.3512, 0.866], ["O", 0.1739, 0.5335, 0.7472], ["O", 0.271, 0.8609, 0.871], ["N", 0.0049, 0.9638, 0.8889], ["Ti", 0.0991, 0.1501, 0.5263], ["O", 0.7932, 0.4237, 0.9642], ["N", 0.9695, 0.0383, 0.5559], ["O", 0.3708, 0.871, 0.4596], ["O", 0.0764, 0.6583, 0.8835], ["O", 0.299, 0.0227, 0.7295], ["Ti", 0.7995, 0.7697, 0.7687], ["Al", 0.2379, 0.9117, 0.6905], ["Al", 0.9119, 0.4789, 0.6461], ["O", 0.7859, 0.771, 0.5835], ["Al", 0.6618, 0.677, 0.6089], ["O", 0.5626, 0.2976, 0.6635], ["N", 0.2944, 0.608, 0.8462], ["O", 0.6341, 0.6309, 0.4564], ["Ti", 0.2357, 0.4861, 0.8096], ["Ti", 0.0318, 0.7693, 0.6913], ["N", 0.1066, 0.1181, 0.4646], ["Ti", 0.0156, 0.7332, 0.4955], ["Ti", 0.456, 0.3516, 0.7042], ["N", 0.5114, 0.7855, 0.8727], ["O", 0.2382, 0.9456, 0.636], ["O", 0.2737, 0.294, 0.5985], ["O", 0.2108, 0.9, 0.9475], ["Ti", 0.9147, 0.4404, 0.5352], ["O", 0.9916, 0.5457, 0.4906], ["O", 0.9965, 0.9027, 0.48], ["O", 0.0509, 0.1912, 0.7379], ["Ti", 0.7497, 0.1572, 0.8316], ["Al", 0.0119, 0.0557, 0.8363], ["O", 0.4939, 0.4807, 0.4952], ["O", 0.5185, 0.0495, 0.4855], ["Ti", 0.3484, 0.1959, 0.5585], ["Al", 0.5993, 0.9589, 0.6032], ["Ti", 0.8228, 0.8826, 0.8608], ["O", 0.0032, 0.2032, 0.8609], ["O", 0.5674, 0.9749, 0.7271], ["Al", 0.3045, 0.2697, 0.8713], ["O", 0.3043, 0.3106, 0.6883], ["Al", 0.7142, 0.9945, 0.702], ["Al", 0.0661, 0.1201, 0.9154], ["O", 0.7855, 0.5976, 0.636], ["O", 0.3723, 0.3755, 0.9821], ["Ti", 0.5826, 0.4389, 0.5438], ["O", 0.9678, 0.2377, 0.9456], ["O", 0.9956, 0.6246, 0.6622], ["N", 0.6465, 0.6353, 0.9798], ["N", 0.9782, 0.2804, 0.5402], ["Ti", 0.1757, 0.2869, 0.6474], ["O", 0.7862, 0.1419, 0.7067], ["O", 0.6102, 0.4343, 0.7444], ["O", 0.7423, 0.2235, 0.5948], ["O", 0.1198, 0.1034, 0.9754], ["O", 0.4866, 0.7736, 0.954], ["Ti", 0.566, 0.9415, 0.8473], ["Ti", 0.5381, 0.5906, 0.7542], ["Ti", 0.4021, 0.7327, 0.8289], ["O", 0.2322, 0.5433, 0.9482], ["Al", 0.1375, 0.0573, 0.7481], ["Ti", 0.4824, 0.2812, 0.8031], ["O", 0.4236, 0.9284, 0.8053], ["Ti", 0.3893, 0.8944, 0.9236], ["O", 0.6682, 0.6823, 0.7437], ["N", 0.2678, 0.2385, 0.5075], ["O", 0.6715, 0.0383, 0.6483], ["O", 0.5768, 0.809, 0.62], ["Ti", 0.712, 0.2224, 0.6522], ["Ti", 0.9016, 0.2588, 0.7273], ["Al", 0.0275, 0.3617, 0.851], ["O", 0.877, 0.3693, 0.4596], ["O", 0.9181, 0.7618, 0.8243], ["O", 0.633, 0.3597, 0.8232], ["O", 0.0226, 0.7539, 0.9556], ["O", 0.4897, 0.0613, 0.577], ["Ti", 0.1047, 0.0032, 0.6085], ["O", 0.6924, 0.0345, 0.9639], ["Ti", 0.8502, 0.8773, 0.5384]]}, "definitions": "The barrier for holes is the channel's valence edge less the insulator's, and that for electrons is the insulator's conduction edge less the channel's. By our own rule, the glass's valence edge passes over one filled level for every 20 anions, which in oxides usually puts it 0.2 to 0.7 eV under the highest, and with nitrogen can put it further. Its conduction edge passes over up to as many empty levels that are spread over fewer than ten atoms.", "notes_on_the_results": {"why_null": "Most of this design's stacks have no gap, so charge can cross their interfaces and pin the line-up. The mean barriers are left null, as are those of each stack with no gap."}, "run_times": ["r²SCAN and HSE06 on the channel's crystal in our DFT code (8 atoms): 26 s on 16 vCPUs (Intel Xeon).", "melt, quench and vibrations of the glass with PET-MAD, 6 runs (110 atoms): 1,560 to 2,005 s each on 4 vCPUs (AMD EPYC).", "r²SCAN relaxation of the glass in our DFT code, 6 runs (110 atoms): 157 to 852 s each on 16 vCPUs (AMD EPYC).", "levels of the glass in our DFT code, once with HSE06 and twice with dielectric-dependent PBE0, 6 runs (110 atoms): 272 to 704 s each on 16 vCPUs (AMD EPYC, Intel Xeon).", "melt and quench of the insulator on the channel with PET-MAD, 10 runs (226 atoms): 1,155 to 1,613 s each on 16 vCPUs (AMD EPYC).", "r²SCAN relaxation of the stack in our DFT code, 10 runs (226 atoms): 199 to 655 s each on 16 vCPUs (AMD EPYC, Intel Xeon)."]}